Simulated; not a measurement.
{"formula": "Ta4Mo", "space_group": "I4/m", "property": "plasma frequency and Fermi velocity", "method": {"name": "r²SCAN", "program": "The DFT code and BoltzTraP2 26.3.1", "known_error": "In our tests on 28 metals, its plasma frequencies missed the measured ones by 13% in the median and were mostly too high, most of all in the magnets Fe and FeSn, at 1.7 and 2.6 times the measured."}, "notes": ["BoltzTraP2 interpolated the bands from 860 irreducible k-points. The sums over the Fermi surface are at 300 K, without spin–orbit coupling. The plasma frequency is Drude's, unscreened. All electrons are taken to have one mean free path λ, which isn't calculated. Correlations that make electrons heavier are left out."], "values": {"plasma_frequency_eV": 6.0, "rms_fermi_velocity_1e5_m_per_s": 4.86, "resistivity_times_mean_free_path_1e-16_ohm_m2": 6.96, "lowest_plasma_frequency_eV": 5.32, "highest_plasma_frequency_eV": 7.17, "resistivity_times_mean_free_path_along_best_axis_1e-16_ohm_m2": 4.91, "resistivity_times_mean_free_path_along_worst_axis_1e-16_ohm_m2": 8.81}, "structure": {"cell": {"a": 7.354, "c": 3.241}, "sites": [["Ta", "8h", 0.2094, 0.4081, 0], ["Mo", "2a", 0, 0, 0]], "relaxed_in": "r²SCAN", "starting_structure": "a calculated one from the Alexandria database"}, "ground_state": {"method": "r²SCAN", "program": "dft", "energy_above_hull_meV_per_atom": 0, "magnetic_order": "none"}, "notes_on_the_results": {"notes": ["The plasma frequency is 5.32 eV in the ab plane and 7.17 along c, with a root mean square of 6.00.", "The resistivity times λ is 8.81 × 10⁻¹⁶ Ω m² in the ab plane and 4.91 along c, with a harmonic mean of 6.96."]}, "run_times": {"this_property": ["r²SCAN single point with band energies, 4 runs (5 atoms, 648 k-points): from 13 s (bands at 143 k-points) to 22 s (bands at 320 k-points) on 4 vCPUs (AMD EPYC), summing to 65 s.", "r²SCAN single point with band energies (5 atoms, 648 k-points, bands at 860 k-points): 10 s on 16 vCPUs (AMD EPYC).", "BoltzTraP2, band interpolation and Boltzmann transport, 3 runs (5 atoms, 6 bands): from 8 s (143 irreducible k-points) to 10 s (860 irreducible k-points) on 4 vCPUs (AMD EPYC), summing to 26 s.", "Together these used 8.7 vCPU-minutes."]}}